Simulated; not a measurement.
{"formula": "Tl2WOCl5", "space_group": "I4mm", "property": "refractive index and optical absorption", "method": {"name": "r²SCAN+U+rVV10 by independent particles, moved to HSE06's gap, without excitons, local fields, phonons or spin–orbit coupling", "program": "dft", "known_error": "We have no test on magnets, and in our tests on 54 other crystals with direct gaps over 1.2 eV, it missed the refractive index measured below the gap by 3% on average."}, "notes": ["In a magnet one shift for all transitions is crude, and those within an ion's own shell, which colour many such crystals, are missing. With Tl, spin–orbit coupling could lower the edge by anything from almost nothing to about 1.2 eV, and no value from this spectrum is corrected for that. If p, d or f levels of Tl and W form a band edge, spin–orbit coupling mixes them, which can brighten a weak or forbidden transition, though not one that parity forbids, and can shrink the spread between polarisations.", "Spin–orbit coupling, which is left out, may change the gap and this spectrum.", "The onsets share the error of HSE06's gap. In our one test on a magnet of a 4d or 5d metal HSE06's gap was about 2 eV wider than the measured one, and in 44 magnetic insulators of 3d metals it missed by 0.7 eV on average.", "The remaining notes are on the crystal's structure and ground state.", "The magnetic orders were compared without spin–orbit coupling, which is strong on W, and can change which is lowest.", "r²SCAN+U+rVV10 can choose the wrong magnetic order, or give one to a crystal that really has none.", "A U can give moments to a compound with one d electron that really has none, as it does the metal SrVO₃, and VO₂, whose ions really pair."], "caution": "Some of these results are doubtful; see the notes after them.", "structure": {"cell": {"a": 6.907, "c": 9.437}, "sites": [["Tl", "4b", 0, 0.5, 0], ["W", "2a", 0, 0, 0.2301], ["O", "2a", 0, 0, 0.0493], ["Cl", "2a", 0, 0, 0.4977], ["Cl", "8c", 0.2447, 0.2447, 0.2551]], "relaxed_in": "r²SCAN+U+rVV10 (U = 3 eV on W)", "starting_structure": "a calculated one from the Alexandria database"}, "values": {"refractive_index_at_long_wavelengths": 2.16, "electronic_permittivity": 4.66, "refractive_index_at_589_nm": 2.27, "refractive_index_at_589_nm_by_polarisation": {"across c": 2.25, "along c": 2.31}, "birefringence_at_long_wavelengths": 0.056, "birefringence_at_589_nm": 0.063, "abbe_number": null, "onset_of_direct_absorption_at_1_per_μm_eV": 2.84, "onset_above_band_gap_eV": 0.36, "onset_of_direct_absorption_at_10_per_μm_eV": 3.62, "direct_absorption_at_589_nm_per_μm": 0, "efficiency_of_an_ideal_solar_cell_0.5_μm_thick_by_direct_absorption_percent": 5.8}, "ground_state": {"method": "r²SCAN+U+rVV10", "program": "dft", "energy_above_hull_meV_per_atom": 14, "magnetic_order": "antiferromagnetic"}, "notes_on_the_results": {"notes": ["Every transition is moved down by 0.36 eV, which makes the least direct gap 2.63 eV, as in HSE06. The band gap in HSE06 is 2.48 eV, and without phonons nothing is absorbed between the two.", "The transition across r²SCAN+U+rVV10's least direct gap is forbidden or nearly so: its Kane energy 2|p|²/m is under 0.01 eV. The first transition at that point whose mean Kane energy is 1 eV or more lies 1.51 eV higher.", "Some polarisation reaches 1 per μm at 2.78 eV, and each has done so by 3.16 eV. But they don't all reach it at once until 3.37 eV. By axis, it is first reached at 2.83 eV across c and 3.16 eV along c.", "Up to 10 eV, the mean ε₂, smoothed by 0.1 eV, has peaks of 0.36 at 3.0 eV, 3.5 at 4.4 eV and 7.1 at 6.7 eV.", "The mean index rises by 0.1052 from 656 to 486 nm, for an Abbe number of 12.1, which doesn't count, since the crystal absorbs at or near those wavelengths.", "Sunlight (AM1.5G) offers 6.5 mA/cm² above the band gap of 2.48 eV, of which a film 500 nm thick on a mirror, with no reflection at its front, absorbs 2.9 by direct transitions. With only the radiative loss of a perfect absorber with that gap, a film's efficiency would be 5.8%.", "The order of its spins splits polarisations that the given structure makes alike, so the spread of the onsets is unsure, and the birefringence may owe something to that order.", "The remaining notes are on the crystal's structure and ground state.", "The gap in r²SCAN+U+rVV10 may be too narrow, but a U on Mo or W can also open a gap in a crystal that is really a metal."]}, "run_times": {"this_property": ["HSE06 single point with band energies (18 atoms, 3×3×3 k-mesh, bands at 6 k-points, spin-polarised): 95 s on 16 vCPUs (Intel Xeon).", "HSE06 single point with band energies (18 atoms, 3×3×3 k-mesh, bands at 6 k-points, spin-polarised): 39 s on 32 vCPUs (Intel Xeon).", "PBEsol+U single point, 2 runs (18 atoms, 8 k-points, spin-polarised): 15 to 17 s each on 4 vCPUs (Intel Xeon).", "PBEsol+U search for the lowest filling of the orbitals (18 atoms, 8 k-points, spin-polarised, light settings): 20 s on 4 vCPUs (Intel Xeon).", "r²SCAN+U+rVV10 single point with independent-particle optics (18 atoms, 96 k-points, 24-point k-mesh for the optics, 173 bands, k·p interpolation between the k-points, spin-polarised): 90 s on 16 vCPUs (Intel Xeon).", "r²SCAN+U+rVV10 single point with independent-particle optics (18 atoms, 96 k-points, 1 k-point for the optics, 47 empty bands, spin-polarised): 70 s on 16 vCPUs (Intel Xeon).", "Together these used 92 vCPU-minutes."]}}